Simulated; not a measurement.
{"formula": "SrPuO3", "space_group": "Pnma", "property": "effective masses", "method": {"name": "r²SCAN without spin–orbit coupling or phonons, as the bare bands' conductivity masses, averaged over each edge's carriers at 300 K", "program": "The DFT code and BoltzTraP2 26.3.1", "known_error": "We have no test on magnets or on bands as narrow as its electrons', whose masses depend strongly on the functional, and whose real carriers often hop as small polarons."}, "notes": ["A carrier's mass is the harmonic mean over directions.", "The distance to the next band is the least at one k-point, among the states within 0.1 eV of the edge.", "A density-of-states mass is that of one band with both spins which would hold as many carriers.", "The moments are held in their order, which a real crystal may have lost at 300 K. Another order, even of nearly the same energy, can halve or double a heavy mass.", "In reality an actinide's 5f bands are much changed by spin–orbit coupling and by correlation, which are left out, so the figures for any edge that is made of them are only a rough guide.", "The remaining notes are on the crystal's structure and ground state.", "A partly filled 5f shell has several states in r²SCAN, and a calculation can end in one that is up to 0.1 eV per atom above the lowest, with another gap and another ranking of the magnetic orders.", "r²SCAN puts the filled 5f levels of plutonium too high and the empty ones too low, so the real gap may be much wider than r²SCAN's, as it was by 1.5 to 2 eV in our tests of three dioxides.", "r²SCAN can choose the wrong magnetic order, or give one to a crystal that really has none."], "caution": "Some of these results are doubtful; see the notes after them.", "structure": {"cell": {"a": 6.147, "b": 8.557, "c": 5.96}, "sites": [["Sr", "4c", 0.0476, 0.25, 0.4862], ["Pu", "4a", 0, 0, 0], ["O", "4c", 0.4536, 0.25, 0.6034], ["O", "8d", 0.2054, 0.5574, 0.7026]], "relaxed_in": "r²SCAN", "starting_structure": "a calculated one from the Open Quantum Materials Database"}, "values": {"electron_mass_mₑ": 5.6, "electron_masses_by_direction_mₑ": {"along c": 4.2, "along a": 4.3, "along b": 15}, "electron_density_of_states_mass_mₑ": 4.5, "effective_density_of_conduction_states_at_300_K_per_cm3": 2.4e+20, "conduction_bottom_at": "Γ", "distance_to_the_next_conduction_band_of_its_spin_eV": 0.0, "distance_to_the_conduction_bottom_of_the_other_spin_eV": 1.18, "hole_mass_mₑ": 3.0, "hole_masses_by_direction_mₑ": {"along a": 2.1, "along c": 2.5, "along b": 6.8}, "hole_density_of_states_mass_mₑ": 2.3, "effective_density_of_valence_states_at_300_K_per_cm3": 8.8e+19, "valence_top_at": "Γ", "distance_to_the_next_valence_band_of_its_spin_eV": 0.0, "distance_to_the_valence_top_of_the_other_spin_eV": 2.04}, "ground_state": {"method": "r²SCAN", "program": "dft", "energy_above_hull_meV_per_atom": 22, "magnetic_order": "ferromagnetic"}, "notes_on_the_results": {"notes": ["The gap of these bands, 0.73 eV, is well under HSE06's, 2.61, so their edges may be other states than the real ones, or have other shapes.", "The remaining notes are on the crystal's structure and ground state.", "The ground state's moments on plutonium are the spins alone, without the orbital moments that spin–orbit coupling brings. The real moments on plutonium, and their order, may be quite different, or they may vanish."]}, "run_times": {"this_property": ["r²SCAN single point with band energies, 5 runs (20 atoms, 256 k-points, spin-polarised): from 2.0 min (bands at 320 k-points) to 6.9 min (bands at 249 k-points) on 16 vCPUs, summing to 20 min.", "BoltzTraP2, band interpolation and Boltzmann transport (20 atoms, 14 bands, 506 irreducible k-points): 6 s on 4 vCPUs (Intel Xeon).", "Together these used 5.2 vCPU-hours."]}}